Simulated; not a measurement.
{"formula": "Rh2CuSn", "space_group": "Fm-3m", "property": "surface energy and work function", "of": {"face": "(1 1 0)", "termination": "Rh2CuSn, with Rh2CuSn at 2.18 Å beneath it as cut"}, "method": {"name": "r²SCAN on a slab", "program": "dft", "known_error": "In our r²SCAN tests, work functions were 0.2 eV too low on average and up to 0.7 (37 faces of 16 crystals), and five elements' mean surface energies within 21% of measurement; compounds' are untested."}, "notes": ["The surface stress is rough: in our test on one face of a metal, it went from 0.8 to 1.9 N/m with the mesh and the thickness.", "The cut breaks 14.9 Cu–Sn (3.08 Å), 14.9 Rh–Cu (2.66 Å), 14.9 Rh–Rh (3.08 Å) and 14.9 Rh–Sn (2.66 Å) bonds per nm², for the two new faces together.", "The slab is bare and stoichiometric. A learned potential (PET-OMat) chose its cut and starting positions, from which r²SCAN relaxed it. A reconstruction may have been missed, and no other thickness was tried.", "The values leave out spin–orbit coupling."], "structure": {"cell": {"a": 6.154}, "sites": [["Rh", "8c", 0.25, 0.25, 0.25], ["Cu", "4a", 0, 0, 0], ["Sn", "4b", 0.5, 0.5, 0.5]], "relaxed_in": "r²SCAN", "starting_structure": "a measured one from the Crystallography Open Database", "slab": {"atoms": 28, "thickness_A": 15.2, "surface_cell": {"a": 4.35, "b": 6.15, "gamma": 90.0}}}, "values": {"surface_energy_J_per_m2": 1.72, "work_function_eV": 4.72, "tensile_surface_stress_averaged_over_directions_N_per_m": 3.0, "outer_atoms_move_out_from_slab_middle_A": {"Rh": -0.1, "Cu": 0.0, "Sn": 0.11}}, "ground_state": {"method": "r²SCAN", "program": "dft", "energy_above_hull_meV_per_atom": 0, "magnetic_order": "none"}, "run_times": {"this_property": ["The learned potential PET-OMat, first guess at the structure, which DFT may not use (4 atoms): 8 s on 4 vCPUs (AMD EPYC).", "The learned potential PET-OMat, screening and relaxations of candidate slabs, 3 runs (at most 112 atoms): from 17 s (1 face) to 59 s (8 faces) on 16 vCPUs (Intel Xeon), summing to 1.9 min.", "r²SCAN relaxation in a fixed cell, 6 runs (cell with vacuum): from 17 s (16 atoms, 81 k-points, 5 steps) to 67 s (40 atoms, 36 k-points, 5 steps) on 16 vCPUs, summing to 3.7 min.", "r²SCAN single point, 6 runs: from 24 s (20 atoms, 169 k-points, cell with vacuum) to 62 s (40 atoms, 81 k-points, cell with vacuum) on 16 vCPUs (AMD EPYC), summing to 4.7 min.", "r²SCAN single point, 5 runs: from 27 s (4 atoms, 3,718 k-points) to 50 s (8 atoms, 1,782 k-points) on 4 vCPUs (AMD EPYC), summing to 3.1 min.", "Together these used 3.0 vCPU-hours.", "These runs were for 6 cuts of its faces together."]}}